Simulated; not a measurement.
{"formula": "Bi(BF4)3", "space_group": "P6_3/m", "property": "point defect", "of": {"defect": "interstitial H"}, "method": {"name": "DD-RSH-CAM supercell at one k-point, with the atoms held where r²SCAN left them after a search in PBEsol, and corrected for its size", "program": "VASP 6.6.1, with our DFT code for the band gap and the permittivities, and pydefect 0.10.1 for the correction"}, "notes": ["Charges from +1 to −1 were calculated, in a supercell of 96 atoms whose images lie 10.6 Å apart. There, at one mean-value k-point, away from Γ, VASP relaxed eleven defect structures with PBEsol, and then, with r²SCAN, the best at each charge that the defect held. A relaxation stops, often at its first step in the second functional, once it is predicted to gain under 4 meV more in the first or 8 meV in the second, and that gain is counted. One that runs out of steps may have up to 50 meV left. The size correction (after Kumagai and Oba) uses a static permittivity of 7.1 to 12.9 by axis.", "VASP then ran DD-RSH-CAM on four of the defect's structures and on the perfect cell, with the atoms held. Those are the states that were stable in r²SCAN or might become so, and the hybrid hasn't tested any other charge. The valence-band top is the perfect cell's highest level, moved by r²SCAN's step from its k-point to the true top, and the gap of 11.7 eV is DD-RSH-CAM's by our DFT code. These values leave out spin–orbit coupling, which narrows the ground state's gap by 1.62 eV. DD-RSH-CAM's share of exact exchange falls from 100% at short range to 47% at long range, which is the inverse of the crystal's electronic permittivity, and is half way between at 0.3 Å.", "Only its likeliest places were calculated, so a lower one may have been missed. Only the nearest neighbours are listed, so longer bonds may be left out.", "In our tests on seven alkali halides, DD-RSH-CAM's gap was within 0.45 eV of the measured one in five, and 0.8 and 1.3 eV too wide in the two fluorides. So this gap may be too wide, and levels may lie nearer one edge or both than is given.", "The remaining notes are on the crystal's structure and ground state.", "Without spin–orbit coupling, the gap in r²SCAN of a compound of Pb, Bi or Po can be far wider than the real one, as it is in PbTe and Bi₂Te₃.", "With spin–orbit coupling a gap in r²SCAN is usually too narrow, so it needn't be nearer the real one than the gap without."], "caution": "Some of these results are doubtful; see the notes after them.", "structure": {"cell": {"a": 8.947, "c": 5.754}, "sites": [["Bi", "2c", "1/3", "2/3", 0.25], ["B", "6h", 0.3836, 0.0923, 0.25], ["F", "6h", 0.0245, 0.4738, 0.25], ["F", "6h", 0.2123, 0.0115, 0.25], ["F", "12i", 0.2018, 0.7456, 0.5515]], "relaxed_in": "r²SCAN", "starting_structure": "a guess, made by putting other elements into another crystal's structure, and relaxing or resizing it with learned potentials"}, "values": {"host_band_gap_eV": 11.66, "stable_charges": [1, -1], "transition_levels": [{"charges": "+1/-1", "above_valence_band_eV": 8.13, "below_conduction_band_eV": 3.54}]}, "ground_state": {"method": "r²SCAN", "program": "our DFT code", "energy_above_hull_meV_per_atom": 0, "magnetic_order": "none"}, "notes_on_the_results": {"notes": ["As the Fermi level rises through the gap, the defect's charge goes from +1 to −1. (+1/−1) lies 8.13 eV above the valence-band top and 3.54 eV below the conduction-band bottom. It takes more than one electron at once (negative U), and there the charge 0 lies 0.64 eV higher.", "Counting from the valence-band top, the study from r²SCAN's energies, in HSE06's gap of 8.0 eV, has (+1/0) at 5.18 eV; (0/−1) unsettled at 5.93 eV. That puts (+1/0) 2.77 eV below HSE06's conduction-band bottom. That study's energy at a charge of 0 isn't plain r²SCAN's, whose self-interaction tends to spread a carrier. The trapped electron's energy is taken from its orbital, as calculated in the same structure without that carrier.", "At a charge of +1, it has 2 F at 1.09 to 1.23 Å. At a charge of −1, it has 1 Bi at 1.82 Å.", "At a charge of +1, DD-RSH-CAM leaves a force of 1.0 eV/Å, net of any in the perfect cell, on an atom, so that state might gain up to some tenths of an eV by relaxing. With self-interaction taken out, the study in r²SCAN traps an electron 2.77 eV from the conduction-band bottom, at a charge of 0. Methods can differ by half an eV or more on such a carrier, even on one structure."], "on_the_method": {"known_error": "This sort of defect wasn't checked systematically, but donors' levels deeper than 0.1 eV were 0.4 eV from measured ones on average, and anion vacancies' 0.2 eV."}}, "run_times": {"this_property": ["Our DFT code, r²SCAN DFPT permittivity and Born charges with their ground state (32 atoms, 36 k-points, further k-points of its own for the field's response): 17 s on 16 vCPUs (AMD EPYC).", "Our DFT code, RPA@r²SCAN dielectric matrix at one q-point with its ground state (32 atoms, 2 k-points, 1,664 empty bands, 150 eV screening cutoff): 66 s on 16 vCPUs (Intel Xeon).", "Our DFT code, DD-RSH-CAM single point (32 atoms, 36 k-points): 2.0 min on 16 vCPUs (AMD EPYC).", "Our DFT code, DD-RSH-CAM's screened stand-in single point with band energies (32 atoms, 36 k-points, bands at 1 k-point): 3.4 min on 16 vCPUs (Intel Xeon).", "Our DFT code, HSE06 single point with band energies (32 atoms, 36 k-points, bands at 1 k-point): 1.9 min on 16 vCPUs (AMD EPYC).", "Our DFT code, r²SCAN single point with band energies (32 atoms, 80 k-points, bands at 4 k-points): 8 s on 16 vCPUs (AMD EPYC).", "Our DFT code, r²SCAN DFPT Γ-point phonons, permittivity and Born charges with their ground state (32 atoms, 36 k-points, further k-points of its own for the field's response): 67 s on 16 vCPUs (AMD EPYC).", "pydefect, finite-size charge corrections, 18 runs: 2 to 4 s each on 4 vCPUs, summing to 46 s.", "Its runs, timed or not, include those on the perfect crystal, and the semilocal search for the defect's structures."]}}